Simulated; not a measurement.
{"formula": "BaMg2PtAg", "space_group": "I4mm", "property": "surface energy and work function", "of": {"face": "(0 0 1)", "terminations": ["half a plane of Ag, with Ba at 1.43 Å beneath it as cut", "half a plane of Ag, with 2 Mg at 1.82 Å beneath it as cut"]}, "method": {"name": "r²SCAN on a slab", "program": "dft", "known_error": "In our r²SCAN tests, work functions were 0.2 eV too low on average and up to 0.7 (37 faces of 16 crystals), and five elements' mean surface energies within 21% of measurement; compounds' are untested."}, "notes": ["The surface stress is rough: in our test on one face of a metal, it went from 0.8 to 1.9 N/m with the mesh and the thickness.", "The cut leaves half of one plane on each side, and a face that ends in a whole plane can have very different values.", "The cut breaks 20.1 Ba–Mg (3.94 Å), 10.1 Ba–Ag (3.46 Å), 10.1 Mg–Ag (2.88 Å) and 2.5 Pt–Ag (2.84 Å) bonds per nm², for the two new faces together.", "The slab's two sides differ, so its energy and stress are their means, and any pair of numbers is in the order of the terminations.", "The slab is bare and stoichiometric. A learned potential (PET-OMat) chose its cut and starting positions, from which r²SCAN relaxed it, with its middle held. A reconstruction may have been missed, and no other thickness was tried.", "The values leave out spin–orbit coupling."], "values": {"mean_surface_energy_J_per_m2": 0.74, "work_function_eV": [3.23, 3.59], "mean_tensile_surface_stress_averaged_over_directions_N_per_m": 0.4, "outer_atoms_move_out_from_slab_middle_A": [{"Ag": -0.1}, {"Ag": -0.22}]}, "structure": {"cell": {"a": 4.459, "c": 12.334}, "sites": [["Ba", "2a", 0, 0, 0], ["Mg", "4b", 0, 0.5, 0.2365], ["Pt", "2a", 0, 0, 0.6146], ["Ag", "2a", 0, 0, 0.3843]], "relaxed_in": "r²SCAN", "starting_structure": "a calculated one from the Open Quantum Materials Database", "slab": {"atoms": 30, "thickness_A": 18.5, "surface_cell": {"a": 6.31, "b": 6.31, "gamma": 90.0}}}, "ground_state": {"method": "r²SCAN", "program": "dft", "energy_above_hull_meV_per_atom": 45, "magnetic_order": "none"}, "notes_on_the_results": {"notes": ["Another cut of this face gives 0.76 J/m², as the mean of its two sides."]}, "run_times": {"this_property": ["The learned potential PET-OMat, first guess at the structure, which DFT may not use (5 atoms): 11 s on 4 vCPUs (AMD EPYC).", "The learned potential PET-OMat, screening and relaxations of candidate slabs, 4 runs (at most 112 atoms): from 30 s (1 face) to 98 s (12 faces) on 16 vCPUs (AMD EPYC), summing to 3.7 min.", "r²SCAN relaxation in a fixed cell, 6 runs (cell with vacuum, 4 steps): from 21 s (15 atoms, 81 k-points) to 3.4 min (40 atoms, 30 k-points) on 16 vCPUs (Intel Xeon), summing to 9.1 min.", "r²SCAN single point, 9 runs: from 25 s (15 atoms, 169 k-points, cell with vacuum) to 2.1 min (50 atoms, 45 k-points, cell with vacuum) on 16 vCPUs (Intel Xeon), summing to 11 min.", "r²SCAN single point, 3 runs (5 atoms): from 99 s (1,701 k-points) to 4.2 min (1,664 k-points) on 4 vCPUs (Intel Xeon), summing to 8.5 min.", "Together these used 7.0 vCPU-hours.", "These runs were for 6 cuts of its faces together."]}}